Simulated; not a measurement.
{"formula": "CoPtSe4", "space_group": "C2/m", "property": "plasma frequency and Fermi velocity", "method": {"name": "r²SCAN+rVV10", "program": "The DFT code and BoltzTraP2 26.3.1", "known_error": "In our tests on 28 metals, its plasma frequencies missed the measured ones by 13% in the median and were mostly too high, most of all in the magnets Fe and FeSn, at 1.7 and 2.6 times the measured."}, "notes": ["BoltzTraP2 interpolated the bands from 466 irreducible k-points. The sums over the Fermi surface are at 300 K, without spin–orbit coupling. The plasma frequency is Drude's, unscreened. All electrons are taken to have one mean free path λ, which isn't calculated. Correlations that make electrons heavier are left out."], "values": {"plasma_frequency_eV": 3.48, "rms_fermi_velocity_1e5_m_per_s": 6.25, "resistivity_times_mean_free_path_1e-16_ohm_m2": 26.7, "lowest_plasma_frequency_eV": 2.66, "highest_plasma_frequency_eV": 4.02, "resistivity_times_mean_free_path_along_best_axis_1e-16_ohm_m2": 19.9, "resistivity_times_mean_free_path_along_worst_axis_1e-16_ohm_m2": 43.5}, "structure": {"cell": {"a": 11.855, "b": 3.623, "c": 6.297, "beta": 121.98}, "sites": [["Co", "2a", 0, 0, 0], ["Pt", "2d", 0, 0.5, 0.5], ["Se", "4i", 0.1257, 0, 0.4428], ["Se", "4i", 0.3777, 0, 0.0315]], "relaxed_in": "r²SCAN+rVV10", "starting_structure": "a calculated one from the Alexandria database"}, "ground_state": {"method": "r²SCAN+rVV10", "program": "dft", "energy_above_hull_meV_per_atom": 27, "magnetic_order": "none"}, "notes_on_the_results": {"notes": ["The plasma frequency is 4.02 eV along b, 3.61 at 12° from c and 2.66 at 12° from the normal to the bc plane, with a root mean square of 3.48. On their own k-mesh, these sums have 0.23 states per eV and atom at the Fermi level.", "The resistivity times λ is 19.9 × 10⁻¹⁶ Ω m² along b, 25.7 at 14° from c and 43.5 at 14° from the normal to the bc plane, with a harmonic mean of 26.7."]}, "run_times": {"this_property": ["r²SCAN+rVV10 single point with band energies, 3 runs (6 atoms, 384 k-points): from 10 s (bands at 184 k-points) to 13 s (bands at 466 k-points) on 16 vCPUs (AMD EPYC), summing to 35 s.", "BoltzTraP2, band interpolation and Boltzmann transport, 2 runs (6 atoms, 3 bands): 6 s (184 irreducible k-points) and 6 s (466 irreducible k-points) on 4 vCPUs (Intel Xeon).", "Together these used 10 vCPU-minutes."]}}